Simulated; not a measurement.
{"formula": "TlAgS", "space_group": "Pnma", "property": "Seebeck coefficient against doping and temperature", "of": {"carriers": "holes"}, "method": {"name": "Boltzmann equation at a constant relaxation time, on HSE06's bands with spin–orbit coupling, as our own script fitted them to its levels and r²SCAN's", "program": "The DFT code and BoltzTraP2 26.3.1", "known_error": "In our tests on 16 doped crystals with gaps under 1 eV in r²SCAN, it missed 66 measured coefficients by 20 μV/K in the median, and nine in ten by under 70. Our checks add no k-points between the lines that a note describes, so a value can occasionally be off by several times what they show, above all where many bands cross near an edge, as in a supercell."}, "notes": ["Each mass is that of one parabolic band with as many holes and the same conductivity or Seebeck coefficient. Those are of the holes alone, and count the undoped crystal's own among them.", "While one sign of carrier conducts, the coefficient depends on how the relaxation time changes with energy, and not on its length. The second set of values has scattering in proportion to the density of states, which in doped crystals missed measurements by more, nearly always falling short, and sometimes had the wrong sign.", "Doping only moves the Fermi level in the static crystal's bands, which is crude at 10²¹ per cm³. Phonon drag and polarons are left out, and whether the crystal can be so doped or so heated isn't calculated.", "The remaining notes are on the crystal's structure and ground state.", "r²SCAN puts Cu's and Ag's filled d levels too high, so such a compound's gap is typically 0.6 to 1.1 eV too narrow, and can close."], "caution": "Some of these results are doubtful; see the notes after them.", "structure": {"cell": {"a": 9.235, "b": 4.4, "c": 7.181}, "sites": [["Tl", "4c", -0.0011, 0.25, 0.2279], ["Ag", "4c", 0.2349, 0.25, 0.5721], ["S", "4c", 0.3053, 0.25, 0.9105]], "relaxed_in": "r²SCAN", "starting_structure": "a calculated one from the Materials Project"}, "values": {"net_doping_per_cm3": [1e+18, 1e+19, 1e+20, 1e+21], "seebeck_coefficient_microvolt_per_K": {"300 K": [487, 291, 120, 42], "600 K": [584, 387, 201, 85], "900 K": [594, 454, 264, 122]}, "seebeck_coefficient_with_scattering_by_density_of_states_microvolt_per_K": {"300 K": [448, 253, 86, 4], "600 K": [526, 329, 141, 22], "900 K": [426, 376, 185, 48]}, "seebeck_coefficient_by_axis_microvolt_per_K": {"a": {"300 K": [484, 286, 97, 14], "600 K": [554, 356, 166, 63], "900 K": [405, 416, 229, 126]}, "b": {"300 K": [499, 302, 126, 47], "600 K": [595, 398, 210, 92], "900 K": [602, 465, 275, 128]}, "c": {"300 K": [476, 281, 115, 37], "600 K": [575, 378, 194, 77], "900 K": [605, 443, 254, 112]}}, "conductivity_over_relaxation_time_1e18_per_ohm_m_s": {"300 K": [0.043, 0.43, 4.3, 36], "600 K": [0.043, 0.43, 4.3, 36], "900 K": [0.043, 0.41, 4.0, 35]}, "conductivity_over_relaxation_time_by_axis_1e18_per_ohm_m_s": {"a": {"300 K": [0.0075, 0.076, 0.72, 2.9], "600 K": [0.0065, 0.065, 0.59, 2.9], "900 K": [0.0063, 0.052, 0.49, 3.1]}, "b": {"300 K": [0.059, 0.6, 6.5, 63], "600 K": [0.064, 0.64, 6.6, 62], "900 K": [0.068, 0.64, 6.4, 61]}, "c": {"300 K": [0.064, 0.63, 5.8, 44], "600 K": [0.058, 0.58, 5.6, 42], "900 K": [0.055, 0.53, 5.1, 41]}}, "undoped_seebeck_coefficient_microvolt_per_K": {"600 K": -219, "900 K": -143}, "undoped_seebeck_coefficient_with_scattering_by_density_of_states_microvolt_per_K": {"600 K": -590, "900 K": -433}, "undoped_seebeck_coefficient_by_axis_microvolt_per_K": {"a": {"600 K": -677, "900 K": -546}, "b": {"600 K": -282, "900 K": -157}, "c": {"600 K": null, "900 K": 44}}, "undoped_conductivity_over_relaxation_time_1e18_per_ohm_m_s": {"600 K": 0.0004, "900 K": 0.017}, "undoped_conductivity_over_relaxation_time_by_axis_1e18_per_ohm_m_s": {"a": {"600 K": 0.00015, "900 K": 0.0066}, "b": {"600 K": 0.00066, "900 K": 0.028}, "c": {"600 K": 0.0004, "900 K": 0.016}}, "undoped_carriers_of_each_sign_per_cm3": {"600 K": 3500000000000000.0, "900 K": 1.5e+17}, "fermi_level_below_the_valence_band_top_eV": {"300 K": [-0.08, -0.02, 0.07, 0.31], "600 K": [-0.22, -0.1, 0.04, 0.29], "900 K": [-0.38, -0.2, -0.01, 0.27]}, "conductivity_mass_in_electron_masses": {"300 K": [0.65, 0.65, 0.65, 0.77], "600 K": [0.66, 0.66, 0.66, 0.79], "900 K": [0.69, 0.69, 0.7, 0.81]}, "seebeck_mass_in_electron_masses": {"300 K": [0.95, 0.95, 0.97, 1.4], "600 K": [1.0, 1.0, 1.0, 1.5], "900 K": [1.1, 1.1, 1.2, 1.5]}, "highest_power_factor_over_relaxation_time_1e10_W_per_m_K2_s": {"300 K": 6.5, "600 K": 26, "900 K": 52}, "doping_at_that_power_factor_per_cm3": {"300 K": 1e+21, "600 K": 1e+21, "900 K": 1e+21}, "seebeck_coefficient_at_that_power_factor_microvolt_per_K": {"300 K": 42, "600 K": 85, "900 K": 122}, "with_a_coefficient_of_at_least_100_microvolt_per_K": {"highest_power_factor_over_relaxation_time_1e10_W_per_m_K2_s": {"300 K": 6.2, "600 K": 24}, "doping_at_that_power_factor_per_cm3": {"300 K": 1e+20, "600 K": 6e+20}, "seebeck_coefficient_at_that_power_factor_microvolt_per_K": {"300 K": 115, "600 K": 101}}, "gap_of_these_bands_eV": 0.98}, "ground_state": {"method": "r²SCAN", "program": "dft", "energy_above_hull_meV_per_atom": 13, "magnetic_order": "none"}, "notes_on_the_results": {"notes": ["The bands are r²SCAN's, corrected by a fit to HSE06's own levels at 50 k-points. Near the edges the fit misses a point that is left out of it by about 9 meV, on average.", "The bands have a gap of 0.98 eV, against a gap of 0.56 eV in r²SCAN with spin–orbit coupling. HSE06 was made self-consistent on a thin k-mesh, which can widen a narrow gap by about 0.05 eV.", "Within 0.3 eV of their top, the valence bands have maxima at Γ (one valley) and at Γ (one valley, 0.18 eV lower).", "The sums count the calculated bands' states within 1.2 eV of the band edges, with BoltzTraP2's limit on the Fermi function's argument (fd._FD_XMAX) set to 60. For the second set, our script finds the mean squared velocity at each energy in bins of 0.005 meV, on up to eight randomly shifted k-meshes.", "BoltzTraP2 interpolated the bands from 369 k-points that symmetry leaves distinct, and misses further points near the edges by about 1 meV. The crystal's lattice planes lie up to 9.2 Å apart, so each k-point near a band edge was put on a line of 12 across the zone, at right angles to those planes. As a check, the sums were repeated with lines of half as many, and with a Fourier series that is smoother from one line to the next, each time with other random shifts. That changes the given tables of Seebeck coefficients and conductivities by 4% or less, with a coefficient's size taken as at least 86 μV/K and at most 500. Any that it changes by over 5%, or doesn't give, is null, as is an axis's coefficient wherever its conductivity is. So is any mass or power factor that rests on one, or itself changes by over 10%, or whose best doping isn't settled.", "The undoped crystal's own electrons and holes change the coefficient by 10 μV/K or more up to 10¹⁸ per cm³ at 900 K, and the second set's often at heavier doping and lower temperature too. Those values hang on the gap, and on giving electrons and holes the same relaxation time.", "The undoped values hang on the gap, and the coefficient above all on the assumption that electrons and holes have the same relaxation time. At 600 K they hold only for a perfect crystal, since a real one's defects can outnumber so few carriers. At 300 K so few carriers cross the gap that they aren't given.", "The values without an axis are for grains of all orientations side by side. It can conduct under 5% as well along a as it does at best, so the coefficient there is of little use, and a few carriers of the other sign can set it.", "The highest power factor is sought among the dopings of 10¹⁷ to 10²¹ per cm³ that give the coefficient the carriers' own sign, and leave the Fermi level within 0.5 eV of the gap. At 300, 600 and 900 K it is still rising at one of those limits. At 300 and 600 K its coefficient is under 100 μV/K in size, so the carriers' own conduction of heat would leave a poor thermoelectric.", "The remaining notes are on the crystal's structure and ground state.", "The crystal's relaxation moved far from the starting structure."]}, "run_times": {"this_property": ["r²SCAN+SOC single point with band energies, 6 runs (12 atoms, 60 k-points): from 16 s (bands at 8 k-points) to 37 s (bands at 70 k-points) on 16 vCPUs (Intel Xeon), summing to 2.5 min.", "Gaussian-process model of a hybrid's correction to the bands, 4 runs: 1 to 2 s each on 4 vCPUs (AMD EPYC), summing to 5 s.", "HSE06+SOC single point with band energies, 4 runs (12 atoms, 18 k-points, light settings): from 49 s (bands at 9 k-points) to 96 s (bands at 12 k-points) on 32 vCPUs (Intel Xeon), summing to 5.2 min.", "r²SCAN+SOC single point with band energies, 3 runs (12 atoms, 60 k-points, bands at 74 k-points): 65 to 73 s each on 16 vCPUs (Intel Xeon), summing to 3.5 min.", "BoltzTraP2, band interpolation and Boltzmann transport, 3 runs (12 atoms, 8 bands): from 20 s to 28 s (both of those: 369 irreducible k-points) on 4 vCPUs (Intel Xeon), summing to 73 s.", "BoltzTraP2, band interpolation and search for valleys (12 atoms, 8 bands, 153 irreducible k-points): 10 s on 4 vCPUs (Intel Xeon).", "Together these used 4.5 vCPU-hours."]}}